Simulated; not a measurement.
{"film": "amorphous In–Ga–Zn oxide (In:Ga:Zn = 3:2:1)", "defect": "one H in an oxygen vacancy", "method": "Plane-wave PAW DFT in VASP 6.6.1, with the potentials In_d, Ga_d_GW, Zn, O and H, at 450 eV, in a periodic amorphous cell of about 72 metal atoms, made self-consistent at the one k-point (¼, ¼, ¼). Each run begins with a rough one in PBEsol, which in a charged cell gives a BRMIX warning, as it starts from neutral atoms. Every run is a single point at a structure that r²SCAN relaxed in our DFT code, in a cell that a learned potential had quenched. A defect's structure is a minimum from a search about one site. It needn't be the lowest there, nor its charge the stable one. The cell has one defect for about 100 O, and a uniform background cancels any charge. Its O are matched to the perfect film's by the least movement, which also names any vacant site, and a distance from the defect is from the nearest of that site and its H. r²SCAN and LAK are meta-GGAs, and HSE06 is a screened hybrid. A shift is a core electron's binding energy, as XPS sees it, less its element's mean in the perfect cell. An initial-state shift has no hole, and is that of the depth of r²SCAN's 1s level, for the metals too. A shift with the hole comes from the cost in total energy of taking an electron from one atom's O 1s, In 3d, Ga 2p or Zn 2p shell and out of the cell, while the valence electrons relax, without spin, and the atoms and the other core electrons are held. That cost less the 1s level's depth is set against its mean over eight O, or two atoms of that metal, drawn at random from the perfect cell, and the difference is added to the initial-state shift. A defect's cell is aligned with the perfect one on the levels of the half of the atoms that lie furthest from the defect. The atoms described are any hydroxyl's O, the nearest metal to any H on metal and, where electrons are trapped, the nearby metal or pair of metals whose spheres gain most s electrons in r²SCAN. Beside an H, those must also match the metals that hold the electrons in our DFT code. If that leaves no O or no metal, the most changed one is added, which is that within 4 Å whose 1s level the defect moves most, up or down. In, Ga and Zn count as bonded to O within 2.65, 2.35 and 2.5 Å, and to H within 2.45, 2.2 and 2.25, and H to O within 1.3.", "film's_making": "The film is modelled by 8 cubic, periodic and stoichiometric cells of 174 atoms, with no surface and no hydrogen of their own. A learned potential cooled each from a melt, at 10 K/ps from 1,900 to 700 K, at no pressure. r²SCAN relaxed the cells to zero pressure, though a cube keeps a shear stress of about 1 GPa, and aged them: it put a vacancy (neutral, and +2) or a proton at each O, or a hydride beside each metal atom, relaxed, undid that and relaxed again, and kept any form that was over 0.04 eV lower with no O–O or metal–metal bond. A wider search can still find lower ones. A sputtered or ALD film isn't made so, and its structure may differ.", "known_errors": "An initial-state shift can have the wrong sign beside a defect: in our first 450 or so defects, r²SCAN's hole added 0.4 to 1.0 eV at a hydroxyl, and took 0.3 to 1.0 eV from a metal with trapped electrons, 0.2 ± 0.1 from a hydride's metal and 0.1 ± 0.2 from an O beside a vacancy. Beside a charged defect that was alone, with no free carriers, the shifts would be roughly 0.2 eV higher for each positive charge and lower for each negative one, which can be 100% of them, and that isn't added. The few drawn atoms leave the zero of the shifts with a hole unsure by about 0.04 eV, or 8% of a shift of 0.5 eV. In five defects' cells, a cutoff of 600 eV or four k-points moved r²SCAN's shifts by at most 0.01 eV, or 2% of their mean size. Between gases, such shifts were within about 5% of those of PySCF with all electrons, though each metal had only two or three gases. No larger cell was tried, and no second code has repeated a film.", "lab_check": "Against hydroxyls' measured O 1s shifts in eight crystalline hydroxides and oxyhydroxides, r²SCAN's were 14% (0.16 eV) off on average, mostly too small, which passes our bar of 25%. LAK's and HSE06's were 12% off. In amorphous InGaZnO₄, ZnGa₂O₄ and ZnAl₂O₄, seven separations of O 1s from a metal's line, less the same in that metal's own oxide, were 92% (0.23 eV) off in r²SCAN, which misses that bar, though the sources themselves scatter by 0.1 to 0.3 eV. The shifts of metal–metal bonds in GaSe and InSe had the right sign and were 33% too small, but are too few for a test. No shift at a vacancy or a hydride was checked.", "series": "XPS shifts: single H atoms in oxygen vacancies in amorphous In–Ga–Zn oxide (In:Ga:Zn = 3:2:1)", "cell": {"name": "cell 8, site 107", "atoms_with_no_defect": "In36 Ga24 Zn12 O102", "side_Å": 13.08, "film's_density_g/cm³": 6.15}, "charge": "−1", "hydrogen_is": "H on metal", "metals_about_the_vacant_site_in_the_perfect_film": "InGaZn2", "atoms_within_4_Å_of_the_defect_or_described_below,_by_their_numbers_in_this_cell,_xyz_in_Å": "the vacant site: -0.31 -1.10 -2.12; H 173: 0.00 0.00 0.00; In 22: -0.01 -1.57 -3.69; Zn 62: -0.15 -0.60 1.56; In 35: -0.53 -2.61 -1.00; O 89: 0.65 0.60 -2.54; In 17: 0.07 1.91 -0.65; Ga 54: 1.88 -0.26 -1.34; O 115: 2.09 1.30 -0.39; In 18: -2.43 0.24 -2.50; O 133: -2.16 -1.40 -3.88; O 91: 1.69 -1.96 -0.62; O 106: -1.75 0.52 1.93; O 107: -1.98 1.65 -0.95; O 112: -1.10 -2.28 1.15; Ga 55: -2.86 0.81 0.50; O 140: 1.25 0.16 2.74; Zn 65: 2.39 1.27 1.51; O 103: 0.16 -3.80 -3.88; O 116: 0.67 3.05 1.08; O 127: 2.05 -1.73 -4.45; O 137: -3.30 -0.65 -0.57; O 118: 0.10 0.11 -5.28; Ga 41: 0.35 1.62 -4.15; O 86: -2.39 -3.58 -0.84; O 122: -1.56 1.69 -3.90; O 160: 0.51 -4.50 -0.93", "about_this_form": ["A wider search in r²SCAN has since found a lower form at this site and charge.", "In r²SCAN this form's highest filled level lies over the conduction edge or within 0.3 eV of it, so in a larger cell the band may take its electrons.", "Its H is bonded as at charge +1, and metals nearby trap the two further electrons. Except in Ga-rich films with no In, such forms nearly always lie over their site's form at +1 in HSE06, even with the Fermi level at the conduction edge."], "atoms": [{"line": "O 1s of atom 115", "is": "the most changed O within 4 Å", "neighbours_(and_how_many_O_each_metal_has)": "Ga at 1.83 Å (4 O), Zn at 1.92 Å (4 O), In at 2.12 Å (5 O)", "from_the_defect_Å": 2.49, "in_the_perfect_film": "Ga at 1.87 Å (5 O), Zn at 2.04 Å (4 O), Zn at 2.09 Å (5 O), In at 2.10 Å (5 O)", "moved_from_there_Å": 1.51, "initial-state_shift_in_r²SCAN_eV": -0.44, "of_which_the_change_from_the_perfect_film_eV": -0.67, "shift_with_the_hole_eV": {"r²SCAN": -0.52, "LAK": -0.56, "HSE06": -0.55}}, {"line": "Zn 2p of atom 62", "is": "the nearest metal to an H on metal", "neighbours": "O at 1.98, 1.98 and 1.99 Å; H at 1.67 Å; nearest metal Zn at 3.15 Å", "from_the_defect_Å": 1.67, "in_the_perfect_film": "O at 1.97, 1.98, 1.98 and 2.04 Å; nearest metal Zn at 2.96 Å", "moved_from_there_Å": 0.11, "initial-state_shift_in_r²SCAN_eV": 0.38, "of_which_the_change_from_the_perfect_film_eV": 0.25, "shift_with_the_hole_eV": {"r²SCAN": 0.01, "LAK": -0.03, "HSE06": 0.0}}, {"line": "In 3d of atom 35", "is": "a metal with a share of the trapped electrons", "neighbours": "O at 2.10, 2.16, 2.25 and 2.35 Å; nearest metal In at 2.94 Å", "from_the_defect_Å": 1.9, "in_the_perfect_film": "O at 2.04, 2.09, 2.15, 2.17 and 2.17 Å; nearest metal Ga at 3.08 Å", "moved_from_there_Å": 0.28, "s_electrons_gained_in_r²SCAN": 0.12, "initial-state_shift_in_r²SCAN_eV": -0.01, "of_which_the_change_from_the_perfect_film_eV": 0.1, "shift_with_the_hole_eV": {"r²SCAN": -0.7, "LAK": -0.74, "HSE06": -0.76}}, {"line": "In 3d of atom 22", "is": "a metal with a share of the trapped electrons", "neighbours": "O at 2.16, 2.20, 2.24, 2.32 and 2.55 Å; nearest metal In at 2.94 Å", "from_the_defect_Å": 1.67, "in_the_perfect_film": "O at 2.11, 2.17, 2.18, 2.19, 2.20 and 2.24 Å; nearest metal In at 3.07 Å", "moved_from_there_Å": 0.53, "s_electrons_gained_in_r²SCAN": 0.1, "initial-state_shift_in_r²SCAN_eV": 0.46, "of_which_the_change_from_the_perfect_film_eV": 0.35, "shift_with_the_hole_eV": {"r²SCAN": -0.15, "LAK": -0.14, "HSE06": -0.2}}], "other_atoms_within_4_Å": {"columns": "the atom (and its neighbours), its distance from the defect in Å, its initial-state shift in r²SCAN, and the change in that from the perfect film, in eV", "rows": ["O 89 (In2Ga2) 2.00 0.40 0.16", "In 17 (5 O and 1 H, was 5 O) 2.02 0.17 -0.10", "Ga 54 (4 O, was 5 O) 2.32 0.57 0.11", "In 18 (5 O, was 6 O) 2.54 0.89 0.21", "O 133 (In2Ga) 2.57 0.01 0.06", "O 91 (InGa2) 2.64 0.25 0.19", "O 106 (InGaZn) 2.66 -0.30 -0.10", "O 107 (In2Ga) 2.75 0.30 -0.03", "O 112 (In3Zn) 2.79 -0.16 -0.19", "Ga 55 (4 O) 3.01 -0.15 0.04", "O 140 (GaZn3) 3.01 0.25 0.26", "Zn 65 (4 O, was 5 O) 3.10 -0.23 -0.14", "O 103 (In4) 3.26 -0.14 -0.23", "O 116 (InGaZn, was InGaZn2) 3.30 0.12 -0.42", "O 127 (In4) 3.38 0.25 0.00", "O 137 (In2GaZn) 3.40 0.20 0.05", "O 118 (In2GaZn) 3.41 0.11 -0.28", "Ga 41 (5 O) 3.46 0.22 0.03", "O 86 (In3) 3.48 -0.85 -0.20", "O 122 (InGa2) 3.54 -0.04 -0.02", "O 160 (In2Ga) 3.69 0.12 -0.04"]}, "initial-state_shifts_in_r²SCAN_of_the_cell's_101_O": {"mean_change_from_the_perfect_film_of_the_16_within_4_Å_eV": -0.09, "greatest_eV": {"here": 1.3, "at_the_same_sites_in_the_perfect_film": 1.36}, "number_over_+0.8_eV": {"here": 2, "at_the_same_sites_in_the_perfect_film": 2}}, "rough_addition_to_the_shifts_beside_the_defect_if_it_were_alone,_with_no_background_or_free_carriers,_as_a_point_charge_in_the_film's_calculated_static_permittivity_eV": -0.18, "mean_seconds_for_one_hole_on_16_vCPUs,_with_the_last_two_starting_from_r²SCAN's_orbitals": {"the start in PBEsol": 302, "r²SCAN": 480, "LAK": 604, "HSE06": 3089}, "run_times": ["r²SCAN ground state, with core levels and field gradients, in VASP, 2 runs (174 atoms): 583 to 703 s each on 16 vCPUs (AMD EPYC, Intel Xeon).", "single points with a core hole in r²SCAN, then LAK, then HSE06, in VASP, 4 runs (174 atoms): 3,512 to 5,726 s each on 16 vCPUs (AMD EPYC, Intel Xeon).", "LAK ground state, with core levels and field gradients, in VASP (174 atoms): 823 s on 16 vCPUs (Intel Xeon).", "HSE06 ground state, with core levels and field gradients, in VASP (174 atoms): 5,340 s on 16 vCPUs (AMD EPYC)."]}